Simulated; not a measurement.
{"formula": "K3Tl4InBr8", "space_group": "R-3m", "property": "electric field gradients and quadrupole couplings", "method": {"name": "r²SCAN+rVV10", "program": "dft", "known_error": "In our tests on 74 crystals, 83 quadrupole couplings of various elements lay typically 10% from the measured ones, and within 25% four times in five, though small ones can be far off."}, "notes": ["The gradients are for atoms at rest. Vzz is the tensor's principal value of largest size. A coupling is the size of eQVzz/h, for the isotope's tabulated quadrupole moment Q (Stone, IAEA, INDC(NDS)-0833, 2021). A site's number counts its element's sites in the structure's order.", "Spin–orbit coupling is left out, which can move the gradients at and beside Tl and In. In our tests it moved some heavy elements' by next to nothing, and Bi's in Bi₂Se₃ by over half.", "We haven't compared a gradient at Tl1 and Tl2 with measurement, so the known error doesn't cover it.", "The remaining notes are on the crystal's structure and ground state.", "Without spin–orbit coupling, the gap in r²SCAN+rVV10 of a halide of Tl or Pb is typically about 10% too narrow.", "With spin–orbit coupling a gap in r²SCAN+rVV10 is usually too narrow, so it needn't be nearer the real one than the gap without."], "structure": {"cell": {"a": 9.278, "c": 22.906}, "sites": [["K", "9d", 0.5, 0, 0.5], ["Tl", "3a", 0, 0, 0], ["Tl", "9e", 0.5, 0, 0], ["In", "3b", 0, 0, 0.5], ["Br", "6c", 0, 0, 0.2478], ["Br", "18h", 0.1655, 0.8345, 0.0853]], "relaxed_in": "r²SCAN+rVV10", "starting_structure": "a calculated one from the Alexandria database"}, "values": {"sites": {"K": {"Vzz_1e21_V_per_m2": 0.045, "asymmetry": 0.69, "isotope": "39K", "quadrupole_coupling_size_MHz": 0.066, "highest_NQR_line_MHz": 0.036}, "Tl1": {"Vzz_1e21_V_per_m2": -0.98, "asymmetry": 0.0}, "Tl2": {"Vzz_1e21_V_per_m2": -0.86, "asymmetry": 0.01}, "In": {"Vzz_1e21_V_per_m2": 0.182, "asymmetry": 0.0, "isotope": "115In", "quadrupole_coupling_size_MHz": 3.4, "highest_NQR_line_MHz": 0.567}, "Br1": {"Vzz_1e21_V_per_m2": 0.59, "asymmetry": 0.0, "Vzz_axis": "along c", "isotope": "79Br", "quadrupole_coupling_size_MHz": 4.41, "highest_NQR_line_MHz": 2.2}, "Br2": {"Vzz_1e21_V_per_m2": 3.13, "asymmetry": 0.2, "Vzz_axis": "along its bonds to In and Tl", "isotope": "79Br", "quadrupole_coupling_size_MHz": 23.3, "highest_NQR_line_MHz": 11.8}}}, "ground_state": {"method": "r²SCAN+rVV10", "program": "dft", "energy_above_hull_meV_per_atom": 28, "magnetic_order": "none"}, "notes_on_the_results": {"notes": ["By Löwdin's projections, Br1's p orbital along the axis of Vzz holds 1.85 electrons, and the two across it 1.86 each on average; Br2's p orbital along the axis of Vzz holds 1.79 electrons, and the two across it 1.85 each on average. These counts move charge from anions to cations, so they compare only between sites with like neighbours, and to about 0.03 electron. In our tests an imbalance of under 0.2 electron followed the gradient poorly."]}, "run_times": {"this_property": ["r²SCAN+rVV10 single point with electric field gradients (16 atoms, 4×4×4 k-mesh): 32 s on 4 vCPUs (Intel Xeon).", "r²SCAN+rVV10 single point (16 atoms, 4×4×4 k-mesh): 39 s on 4 vCPUs (Intel Xeon).", "Together these used 4.7 vCPU-minutes."]}}